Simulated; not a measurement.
{"formula": "KAgF3", "space_group": "Pnma", "property": "magnetic ground state among collinear orders", "method": {"name": "r²SCAN", "program": "dft", "known_error": "On insulators without a U in our tests, it told rightly whether a magnet has a net moment or is an antiferromagnet in 124 of 135, missed measured ordered moments by 0.4 μB on average, and gave an order to 9 of 22 that really have none. Its competing phases and elements may have used one too. Put on one zero, their energies agreed within 0.13 meV per atom in nine of ten, but about one magnetic run in fifty ended in another state."}, "notes": ["The moments are spins alone, and a site's is that within a sphere whose radius is about 0.4 of its atom's shortest bond.", "A label such as F2 counts that element's sites, in the structure's order."], "caution": "Some of these results are doubtful; see the notes after them.", "values": {"magnetic_order": "antiferromagnetic", "kind_of_order_is_decided_in_this_method": true, "net_moment_μB_per_formula_unit": 0.0, "site_moments_μB": {"Ag": [0.46, -0.46], "F2": [0.1, -0.1]}, "list_of_orders": [{"order": "the ground state's order (spins opposed in all of the Ag–Ag pairs at 4.24 Å, none at 4.33 Å, none at 6.02 Å and all at 6.06 Å)", "energy_meV_per_magnetic_atom": -16.1}, {"order": "spins opposed in all of the Ag–Ag pairs at 4.24 Å, half at 4.33 Å, none at 6.02 Å and half at 6.06 Å", "energy_meV_per_magnetic_atom": -15.7}, {"order": "spins opposed in all of the Ag–Ag pairs at 4.24 Å, half at 4.33 Å, all at 6.02 Å and half at 6.06 Å", "energy_meV_per_magnetic_atom": -15.7}, {"order": "spins opposed in all of the Ag–Ag pairs at 4.24 Å, half at 4.33 Å, all at 6.02 Å and half at 6.06 Å (0.3 μB on Ag)", "energy_meV_per_magnetic_atom": -8.1}, {"order": "spins opposed in all of the Ag–Ag pairs at 4.24 Å, all at 4.33 Å, none at 6.02 Å and none at 6.06 Å (0.2 μB on Ag)", "energy_meV_per_magnetic_atom": -2.6}, {"order": "no moments", "energy_meV_per_magnetic_atom": 0}]}, "structure": {"cell": {"a": 6.371, "b": 8.358, "c": 6.039}, "sites": [["K", "4c", 0.0553, 0.25, 0.5113], ["Ag", "4a", 0, 0, 0], ["F", "4c", -0.0166, 0.25, 0.067], ["F", "8d", 0.1869, 0.5347, 0.2785]], "relaxed_in": "r²SCAN", "starting_structure": "a measured one from the Crystallography Open Database"}, "measured": ["The measured magnetic order is antiferromagnetic, in an A-type pattern, at 2 K, by neutron diffraction, on a powder (Wilkinson et al., arXiv:2212.08886, 2022).", "The measured ordered moment of its Ag atoms is 0.47 ± 0.15 μB, at 2 K, by neutron diffraction, on a powder (Wilkinson et al., arXiv:2212.08886, 2022).", "A real order can be non-collinear, or repeat over a longer distance than any of the few arrangements that are calculated.", "An ordered moment that is measured by neutrons includes the orbital part, and in an antiferromagnet is lowered by zero-point fluctuations of the spins, while a calculated one is the spin within a sphere."], "ground_state": {"method": "r²SCAN", "program": "dft", "energy_above_hull_meV_per_atom": 0}, "notes_on_the_results": {"notes": ["By their coarse meshes of k-points, the list's energies can be several meV off.", "The crystal's relaxation moved far from the starting structure.", "Spins are opposed in all of the Ag–Ag pairs at 4.18 Å and in none at 4.39 Å. The spins form alternating (010) layers, 4.2 Å apart. The pairs that F bridges at over 140° are Ag–F–Ag at 4.18 Å (157°), all opposed; and Ag–F–Ag at 4.39 Å (154°), all parallel.", "This is the lowest state found from 20 collinear starts. The list's distances and energies, per Ag, are from rougher runs with fewer k-points, on the structure relaxed from parallel spins. With the two compared states relaxed and with the full k-points, this state lies 28 meV per Ag below the state without moments.", "Without a U, the gap in r²SCAN of a compound with moments on an open d shell can be several times too narrow."]}}